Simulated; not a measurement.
{"formula": "Ni2NbAl", "space_group": "Fm-3m", "property": "relaxed structure and ground state", "method": {"name": "PBEsol", "program": "VASP 6.6.1", "in_general": "The crystal is relaxed with density functional theory in VASP, a plane-wave PAW code, using PBEsol, a GGA functional, with spin. DFT starts from a learned potential's guess (PET-MAD or PET-OMat) where that lies near the starting structure, and from the starting structure too where the guess goes far. A few collinear magnetic orders are tried wherever a moment survives, and the relaxation keeps the starting symmetry unless such an order lowers it. All this is at 0 K, for perfectly ordered crystals, without zero-point energy, spin–orbit coupling, a Hubbard U or long-range dispersion forces. VASP gives the energies, forces and stresses, and our own optimiser moves the atoms and the cell, with the stress corrected for the finite cutoff."}, "values": {"volume_Å3_per_atom": 13.02, "density_g_per_cm3": 7.57, "formation_energy_eV_per_atom": -0.45, "band_gap_eV": 0.0, "magnetic_order": "none"}, "structure": {"cell": {"a": 5.928}, "sites": [["Ni", "8c", 0.25, 0.25, 0.25], ["Nb", "4a", 0, 0, 0], ["Al", "4b", 0.5, 0.5, 0.5]], "relaxed_in": "PBEsol", "starting_structure": "a calculated one from the Materials Project", "before_relaxation": {"space_group": "Fm-3m", "cell": {"a": 5.961}, "sites": [["Ni", "8c", 0.25, 0.25, 0.25], ["Nb", "4a", 0, 0, 0], ["Al", "4b", 0.5, 0.5, 0.5]]}}, "notes_on_the_results": {"notes": ["Relaxed Ni₂NbAl: space group Fm-3m, 4 atoms in the primitive cell, 13.02 Å³ per atom, 7.57 g/cm³", "Neighbours: Ni has 4 Nb at 2.57 Å, 4 Al at 2.57 Å and 6 Ni at 2.96 Å. Nb has 8 Ni at 2.57 Å and 6 Al at 2.96 Å. Al has 8 Ni at 2.57 Å and 6 Nb at 2.96 Å.", "Formation energy: −0.450 eV per atom, from ferromagnetic fcc Ni (space group Fm-3m), bcc Nb (space group Im-3m) and fcc Al (space group Fm-3m).", "Magnetism: no moments. No lower state came from starting with parallel spins.", "Band gap (PBEsol): none, so it is a metal. The density of states at the Fermi level, averaged over about 0.1 eV, is 0.57 per eV per atom."]}, "run_times": {"this_calculation": ["VASP, PBEsol single point, 3 runs (4 atoms, light settings): from 13 s (432 k-points) to 23 s (432 k-points, spin-polarised) on 16 vCPUs, summing to 58 s.", "The learned potential PET-OMat, finite-difference Hessian to precondition DFT's relaxation, 2 runs (4 atoms): 8 s each on 4 vCPUs (Intel Xeon).", "VASP, PBEsol relaxation, 2 runs (4 atoms, 3 steps): 37 s (7×7×7 k-mesh) and 82 s (13×13×13 k-mesh) on 16 vCPUs (AMD EPYC).", "VASP, PBEsol single point with band energies (4 atoms, 1,024 k-points, bands at 83 k-points): 32 s on 16 vCPUs (AMD EPYC).", "Together these used 57 vCPU-minutes."]}}